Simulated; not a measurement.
{"material": "amorphous SiO₂/largely crystalline HfO₂ with an oxide layer of 50% Ba and 50% Nd", "family": "dipole layers between amorphous silica and largely crystalline hafnia", "design": {"dopant": "Ba", "codopant": "Nd", "share": 50}, "added_cations_1e14_per_cm2": {"Ba": 3.63, "Nd": 3.63}, "method": "Learned potentials made this structure. NEP89 quenched the two films, and PET-MAD relaxed them, and then, with every mass set to 25 u, melted the middle of the stack at 5000 K, held it at 3200 K for 4.5 ps, cooled it to 1400 K in 9 ps and then to 100 K, and relaxed it. r²SCAN in our DFT code at 500 eV (PAW, Γ point, dipole correction) then relaxed it for up to 12 steps, towards 0.12 eV/Å. Atoms tagged 0 stayed where the potentials put them, and those tagged 2 moved as one body. The undoped stacks' and crystalline oxides' values were calculated beforehand in our DFT code, with the same PAW files. A threshold shift is the vacuum step of a blank, which is the same stack with a layer of HfO₂, less this stack's. The learned potential is poor for open 4f shells, so it melted La in place of Nd, and only the DFT relaxation tells the two apart. There Nd is trivalent, with its 4f electrons held in the core, so their levels are left out of the gap.", "check_against_measurements": "This method missed its check: for six elements, differences between mean shifts were 0.32 V off, where 0.25 was allowed and predicting no change gives 0.44. That supports a large change's direction, and not its size. The other quantities are unchecked. No measured shift was compared for Ba. No measured shift was compared for Nd.", "limits": "There is no silicon channel, gate metal or fixed charge, and the layer was put at the interface by hand. The potentials have no explicit long-range electrostatics. PET-MAD's energies favour large dipoles more than r²SCAN's do, so it probably exaggerates differences between layers. The slab's free faces can set its gap. The melt's height is fixed by an assumed volume for each oxide, which the added thickness mostly repeats.", "note": "This is one small glass. Its step scatters from glass to glass by 0.6 to 1.2 V, depending on the layer, so only the mean of many is a prediction. A state's shares are as our DFT code divides it among the atoms, and another division would give other shares.", "caution": "Some of these results are doubtful; see the notes after them.", "zero_of_the_shifts": "The blank only adds HfO₂ to HfO₂, which should shift nothing, yet its vacuum step lies 0.26 ± 0.05 V from that of the stack with no layer, for an unknown cause. So the zero of these shifts is unsure by about that much, and those from the blank were mostly more negative than the measured ones.", "threshold_shift_of_all_cells_V": {"mean": -1.04, "standard_error": 0.076, "cells": 128, "mean_from_the_stack_with_no_layer": -0.775}, "r2SCAN": {"vacuum_step_hafnia_less_silica_eV": -0.216, "slab_gap_eV": 3.557, "highest_filled_state_shares": {"Si": 0.0, "O": 0.94, "Hf": 0.01, "Nd": 0.03, "Ba": 0.02}, "lowest_empty_state_shares": {"Si": 0.3, "O": 0.59, "Hf": 0.0, "Nd": 0.05, "Ba": 0.06}, "threshold_shift_V": -0.745, "largest_force_left_eV_per_angstrom": 0.735, "dopants": {"Ba": {"effective_coordination_number": 5.0, "oxygen_bond_angstrom": 2.73, "share_of_its_oxygens_on_Si": 0.7, "share_of_its_oxygens_on_Hf": 0.35}, "Nd": {"effective_coordination_number": 5.5, "oxygen_bond_angstrom": 2.395, "share_of_its_oxygens_on_Si": 0.45, "share_of_its_oxygens_on_Hf": 0.6}}, "Si_O_Si_bridges": 42, "oxygens_on_one_Si": 12, "O_O_bonds": 0}, "structure_from_the_learned_potentials": {"cell_angstrom": [10.5, 10.5, 29.0], "elements": "Si O Si O O Si Si O Si O O O O Si O Si O O O O Si O Si O O Si Si Si O O O O Si O O Si O O O Si O O O Si O Si O O O O O O O Si Si O O O O O O O Si Si Si O Si O O Si O O Hf Hf Hf Hf Hf O O O Hf Hf O Hf Hf O O O O O O Hf O O O O O O Hf Hf O Hf O O O O O O Hf O O O Hf O Hf O Hf Hf O O O O O Hf O Hf O O O O O Hf Hf O Hf Hf O O O O O O O O Nd Nd O O Ba O O Nd O Nd O Ba O Ba O O Ba O", "tags": "111100101001000000000101111000010101001010100010101100110001111111110011222122222111221121121212111112121112121222121121221212121221122121112122111111111111111111", "positions_angstrom": [[7.257, 4.797, 8.892], [2.031, 3.388, 10.249], [8.703, 2.621, 12.604], [9.489, 4.015, 12.311], [0.617, 8.298, 5.549], [5.634, 7.336, 8.23], [9.167, 5.26, 11.213], [6.863, 6.361, 8.679], [8.132, 9.138, 15.107], [8.092, 10.269, 7.625], [0.619, 5.64, 5.685], [4.309, 7.799, 9.189], [3.835, 1.949, 5.059], [0.667, 4.243, 6.515], [4.625, 6.351, 7.404], [8.202, 0.136, 6.031], [4.425, 3.103, 7.3], [7.179, 9.641, 5.219], [0.771, 4.534, 8.113], [8.822, 2.155, 8.259], [4.677, 1.736, 8.139], [6.16, 4.029, 9.827], [8.435, 2.931, 6.893], [2.019, 8.685, 9.659], [8.355, 7.784, 14.027], [6.347, 3.98, 11.463], [2.663, 1.877, 10.402], [1.352, 7.004, 6.145], [7.817, 1.752, 5.908], [5.42, 7.312, 5.057], [9.778, 3.491, 6.193], [10.304, 9.946, 10.131], [3.579, 0.453, 5.702], [8.645, 4.811, 9.704], [2.006, 3.444, 6.082], [2.626, 7.342, 8.956], [9.753, 10.49, 5.55], [1.272, 7.04, 7.778], [2.853, 7.986, 16.278], [5.799, 8.831, 5.624], [2.805, 1.431, 11.928], [2.869, 7.014, 5.596], [8.453, 2.352, 14.136], [7.788, 0.97, 8.674], [6.238, 1.427, 8.463], [0.658, 9.84, 6.047], [9.186, 6.852, 11.686], [2.009, 0.063, 5.492], [0.306, 5.27, 10.718], [0.725, 9.852, 7.656], [7.871, 0.404, 10.188], [6.709, 8.032, 11.966], [3.978, 0.544, 7.28], [3.627, 3.347, 5.904], [2.807, 7.294, 14.799], [1.782, 0.884, 9.471], [5.976, 8.555, 7.217], [4.214, 4.76, 5.306], [7.401, 4.099, 7.416], [5.019, 4.217, 12.331], [8.841, 9.48, 12.171], [4.12, 1.824, 9.66], [8.262, 7.963, 12.398], [1.346, 4.752, 9.624], [9.206, 0.084, 11.076], [7.178, 2.59, 11.878], [1.121, 9.956, 9.197], [3.668, 5.869, 14.866], [4.566, 9.791, 5.141], [4.319, 6.324, 5.801], [9.605, 1.438, 11.856], [2.548, 5.887, 9.654], [6.817, 4.329, 22.411], [9.404, 2.576, 23.509], [4.154, 9.578, 23.502], [4.777, 5.291, 16.549], [9.406, 9.576, 23.507], [8.257, 0.83, 23.935], [5.408, 6.077, 21.926], [2.686, 6.078, 22.122], [1.57, 4.329, 22.413], [5.048, 5.948, 19.773], [8.497, 3.809, 16.665], [0.301, 2.738, 19.754], [9.403, 6.075, 23.509], [5.448, 4.332, 23.886], [7.531, 0.972, 16.542], [3.857, 8.289, 13.947], [0.197, 7.831, 23.875], [0.894, 2.169, 14.539], [8.751, 6.179, 18.297], [1.57, 7.829, 22.406], [1.237, 9.581, 18.162], [8.256, 4.329, 23.937], [6.43, 2.671, 18.298], [0.197, 4.324, 23.883], [9.352, 7.823, 20.058], [1.088, 0.812, 20.261], [2.51, 7.72, 18.415], [2.518, 0.682, 18.068], [3.968, 1.072, 19.469], [6.819, 7.824, 22.407], [3.994, 7.728, 20.036], [2.683, 2.581, 22.126], [6.473, 0.774, 20.289], [3.764, 9.409, 18.249], [6.33, 9.534, 18.231], [0.159, 2.571, 21.927], [5.154, 2.674, 19.88], [7.938, 6.075, 22.115], [6.545, 7.82, 20.156], [5.404, 2.587, 21.926], [6.82, 0.829, 22.408], [2.683, 9.58, 22.114], [0.101, 9.477, 19.83], [5.446, 0.83, 23.874], [7.539, 0.845, 18.498], [5.068, 9.478, 19.82], [8.257, 7.822, 23.935], [1.31, 4.404, 20.289], [7.932, 2.581, 22.121], [3.007, 7.833, 23.933], [8.921, 9.845, 18.737], [4.154, 2.58, 23.512], [1.366, 7.851, 20.24], [1.568, 0.829, 22.408], [7.363, 5.2, 11.862], [3.007, 0.827, 23.933], [3.776, 6.21, 18.051], [0.156, 9.58, 21.922], [5.448, 7.829, 23.878], [7.899, 8.021, 18.605], [7.864, 4.28, 18.546], [3.006, 4.332, 23.943], [4.155, 6.079, 23.511], [10.447, 6.074, 19.735], [5.406, 9.575, 21.919], [0.92, 6.49, 18.042], [1.201, 2.22, 17.983], [6.609, 4.345, 20.314], [0.162, 6.074, 21.929], [4.537, 3.443, 16.382], [0.197, 0.824, 23.881], [7.93, 9.576, 22.125], [6.608, 2.82, 15.573], [5.629, 6.344, 13.344], [1.347, 6.99, 14.256], [9.494, 10.011, 15.079], [2.085, 3.874, 13.213], [3.258, 0.567, 16.232], [6.696, 9.73, 14.54], [9.908, 1.788, 16.132], [6.315, 5.361, 15.216], [4.83, 9.485, 16.144], [7.975, 8.263, 16.499], [5.669, 10.349, 12.076], [6.225, 5.619, 18.085], [9.769, 6.24, 15.85], [4.047, 4.244, 19.826], [9.063, 2.083, 18.829], [1.354, 10.344, 13.807], [9.4, 4.318, 19.839]]}, "structure_after_r2SCAN": {"cell_angstrom": [10.5, 10.5, 29.0], "elements": "Si O Si O O Si Si O Si O O O O Si O Si O O O O Si O Si O O Si Si Si O O O O Si O O Si O O O Si O O O Si O Si O O O O O O O Si Si O O O O O O O Si Si Si O Si O O Si O O Hf Hf Hf Hf Hf O O O Hf Hf O Hf Hf O O O O O O Hf O O O O O O Hf Hf O Hf O O O O O O Hf O O O Hf O Hf O Hf Hf O O O O O Hf O Hf O O O O O Hf Hf O Hf Hf O O O O O O O O Nd Nd O O Ba O O Nd O Nd O Ba O Ba O O Ba O", "tags": "111100101001000000000101111000010101001010100010101100110001111111110011222122222111221121121212111112121112121222121121221212121221122121112122111111111111111111", "positions_angstrom": [[7.191, 4.785, 8.885], [2.066, 3.401, 10.232], [8.558, 2.587, 12.514], [9.382, 3.963, 12.268], [0.617, 8.298, 5.549], [5.634, 7.336, 8.23], [9.144, 5.197, 11.16], [6.863, 6.361, 8.679], [7.759, 9.11, 14.842], [8.092, 10.269, 7.625], [0.619, 5.64, 5.685], [4.288, 7.823, 9.165], [3.835, 1.949, 5.059], [0.667, 4.243, 6.515], [4.625, 6.351, 7.404], [8.202, 0.136, 6.031], [4.425, 3.103, 7.3], [7.179, 9.641, 5.219], [0.771, 4.534, 8.113], [8.822, 2.155, 8.259], [4.677, 1.736, 8.139], [6.011, 4.088, 9.763], [8.435, 2.931, 6.893], [2.003, 8.716, 9.657], [8.131, 7.758, 13.845], [6.279, 3.914, 11.389], [2.642, 1.889, 10.381], [1.352, 7.004, 6.145], [7.817, 1.752, 5.908], [5.42, 7.312, 5.057], [9.778, 3.491, 6.193], [10.311, 10.014, 10.134], [3.579, 0.453, 5.702], [8.573, 4.719, 9.689], [2.006, 3.444, 6.082], [2.595, 7.359, 8.961], [9.753, 10.49, 5.55], [1.272, 7.04, 7.778], [3.222, 7.715, 15.972], [5.799, 8.831, 5.624], [2.76, 1.332, 11.872], [2.869, 7.014, 5.596], [7.96, 2.442, 13.992], [7.788, 0.97, 8.674], [6.238, 1.427, 8.463], [0.658, 9.84, 6.047], [9.112, 6.782, 11.594], [2.009, 0.063, 5.492], [0.258, 5.224, 10.679], [0.725, 9.852, 7.656], [7.828, 0.338, 10.146], [6.615, 7.957, 11.672], [3.978, 0.544, 7.28], [3.627, 3.347, 5.904], [2.721, 7.502, 14.398], [1.767, 0.935, 9.397], [5.976, 8.555, 7.217], [4.214, 4.76, 5.306], [7.401, 4.099, 7.416], [5.004, 4.002, 12.374], [8.83, 9.354, 12.064], [4.11, 1.795, 9.655], [8.123, 7.89, 12.216], [1.35, 4.745, 9.634], [9.126, 0.04, 11.052], [7.19, 2.547, 11.552], [1.112, 9.996, 9.194], [3.303, 5.985, 14.19], [4.566, 9.791, 5.141], [4.319, 6.324, 5.801], [9.495, 1.343, 11.928], [2.522, 5.918, 9.676], [6.327, 4.379, 22.069], [8.914, 2.626, 23.167], [3.664, 9.628, 23.16], [4.261, 5.662, 16.185], [8.916, 9.626, 23.165], [7.767, 0.879, 23.593], [4.918, 6.127, 21.584], [2.196, 6.128, 21.78], [1.08, 4.379, 22.071], [4.539, 5.948, 19.469], [8.009, 3.911, 16.37], [-0.201, 2.775, 19.401], [8.913, 6.125, 23.167], [4.958, 4.382, 23.544], [6.621, 0.992, 16.202], [3.716, 8.522, 13.554], [-0.293, 7.881, 23.533], [0.474, 2.023, 14.48], [8.286, 6.233, 18.002], [1.08, 7.879, 22.064], [0.798, 9.6, 17.767], [7.766, 4.379, 23.595], [5.896, 2.801, 17.938], [-0.293, 4.374, 23.541], [8.912, 7.901, 19.719], [0.586, 0.858, 19.922], [2.115, 7.744, 18.118], [2.075, 0.719, 17.628], [3.459, 1.155, 19.068], [6.329, 7.874, 22.065], [3.525, 7.774, 19.707], [2.193, 2.631, 21.784], [5.967, 0.848, 19.926], [3.303, 9.46, 17.902], [5.875, 9.574, 17.947], [-0.331, 2.621, 21.585], [4.646, 2.718, 19.541], [7.448, 6.125, 21.773], [6.068, 7.891, 19.846], [4.914, 2.637, 21.584], [6.33, 0.879, 22.066], [2.193, 9.63, 21.772], [-0.344, 9.545, 19.454], [4.956, 0.88, 23.532], [6.999, 0.933, 18.149], [4.585, 9.518, 19.494], [7.767, 7.872, 23.593], [0.814, 4.438, 19.92], [7.442, 2.63, 21.779], [2.517, 7.882, 23.59], [8.445, 9.965, 18.412], [3.664, 2.63, 23.17], [0.924, 7.907, 19.887], [1.078, 0.878, 22.066], [7.225, 5.164, 11.837], [2.517, 0.877, 23.591], [3.188, 6.075, 17.871], [-0.334, 9.63, 21.58], [4.958, 7.879, 23.536], [7.446, 8.092, 18.317], [7.374, 4.369, 18.255], [2.516, 4.382, 23.601], [3.665, 6.129, 23.169], [9.99, 6.127, 19.4], [4.916, 9.624, 21.577], [0.469, 6.578, 17.702], [0.679, 2.205, 17.624], [6.115, 4.412, 19.973], [-0.328, 6.124, 21.586], [3.953, 3.799, 15.804], [-0.293, 0.874, 23.539], [7.44, 9.626, 21.783], [6.138, 3.107, 15.354], [5.403, 6.34, 13.02], [1.156, 7.679, 14.257], [9.021, 10.11, 14.949], [2.33, 3.437, 13.731], [2.925, 0.645, 15.841], [6.364, 9.642, 14.169], [9.339, 1.808, 15.863], [5.919, 5.61, 15.003], [4.706, 9.728, 15.863], [7.512, 8.301, 16.246], [5.203, 10.14, 11.831], [5.703, 5.74, 17.752], [9.425, 6.242, 15.603], [3.542, 4.264, 19.666], [8.529, 2.185, 18.433], [0.912, 10.19, 13.656], [8.913, 4.372, 19.53]]}, "notes_on_the_results": {"known_limit": "Where our DFT code holds a lanthanide's 4f shell in the core, it uses pslibrary's PAW files with an added f projector. That projector was set by agreement with VASP, so a repeat in VASP isn't wholly independent. "}, "run_times": ["melt and quench of 2 cells with the learned potential PET-MAD, 64 runs (162 atoms): 2,136 to 4,537 s each on 4 vCPUs (AMD EPYC, Intel Xeon).", "r²SCAN relaxation in our DFT code, 128 runs (162 atoms): 134 to 1,223 s each on 16 vCPUs (AMD EPYC, Intel Xeon).", "HSE06 single point in our DFT code, 4 runs (162 atoms): 414 to 756 s each on 16 vCPUs (AMD EPYC, Intel Xeon)."]}